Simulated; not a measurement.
{"formula": "Pd12Au3Bi", "space_group": "P4/mmm", "property": "band gap", "method": {"name": "HSE06, without phonons or spin–orbit coupling", "program": "dft", "known_error": "In our tests HSE06 closed several narrow gaps, of up to 0.3 eV, and an optical one of 0.75 eV. A zero can also be false where the real crystal has a lower symmetry."}, "notes": ["The run keeps the crystal's symmetry, so it could miss a gap that needs orbitals or charges to order."], "caution": "Some of these results are doubtful; see the notes after them.", "values": {"band_gap_eV": 0.0, "sizes_of_the_largest_moments_within_atomic_spheres_μB": {"Pd": 0.42}}, "structure": {"cell": {"a": 4.018, "c": 15.796}, "sites": [["Pd", "1a", 0, 0, 0], ["Pd", "1b", 0, 0, 0.5], ["Pd", "2g", 0, 0, 0.2456], ["Pd", "4i", 0, 0.5, 0.1226], ["Pd", "4i", 0, 0.5, 0.3701], ["Au", "1c", 0.5, 0.5, 0], ["Au", "2h", 0.5, 0.5, 0.2456], ["Bi", "1d", 0.5, 0.5, 0.5]], "relaxed_in": "r²SCAN", "starting_structure": "a calculated one from the Alexandria database"}, "ground_state": {"method": "r²SCAN", "program": "dft", "energy_above_hull_meV_per_atom": 13, "band_gap_eV": 0.0, "band_gap_with_spin_orbit_eV": 0.0, "magnetic_order": "ferromagnetic", "kind_of_order_is_decided_in_this_method": false}, "notes_on_the_results": {"notes": ["Neither spin has a gap at the Fermi level in HSE06.", "HSE06's run for the gap ends with other moments than the ground state's: the net moment per formula unit goes from 1.10 to 2.39 μB.", "The remaining notes are on the crystal's structure and ground state.", "The magnetic order is undecided, since the lowest states are too close to rank with confidence. DFT often gives a metal weak moments that the real one lacks, so this one's may not be real."]}, "run_times": {"this_property": ["HSE06 single point with band energies (16 atoms, 98 k-points, bands at 12 k-points, spin-polarised): 2.3 min on 32 vCPUs (Intel Xeon)."]}}